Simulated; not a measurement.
{"formula": "C14H8Cl2N2O2", "space_group": "P2_1/c", "property": "spin–orbit splittings at the band edges", "method": {"name": "r²SCAN with spin–orbit coupling", "program": "dft", "known_error": "In our tests on 11 semiconductors with no atom heavier than tellurium, r²SCAN's split-off energies were typically 5% under the measured ones (in Carrier and Wei, arXiv:cond-mat/0403409), while its gaps are usually too narrow, and its spin splittings have had only one test against measurement (Sakano et al., arXiv:1205.3005)."}, "notes": ["The bands, and so the gap, were made self-consistent with spin–orbit coupling, with no atom moved.", "The crystal has an inversion, which with time reversal keeps every level twofold, so no band's spins are split.", "Coordinates of k are in the reciprocal axes of the conventional cell.", "The remaining notes are on the crystal's structure and ground state.", "In a crystal of molecules, the gap in r²SCAN+rVV10 was typically 35 to 45% narrower than by G₀W₀ in our tests."], "values": {"r²SCAN_gap_without_the_coupling_eV": 2.13, "r²SCAN_gap_with_the_coupling_eV": 2.13, "valence_top_at": "zone-boundary point k = (0.5, 0.5, −0.5)", "conduction_bottom_at": "zone-boundary point k = (0.5, 0.5, −0.5)", "valence_spin_splitting_meV": 0, "valence_spin_splitting_coefficient_α_eV_Å": 0, "conduction_spin_splitting_meV": 0, "conduction_spin_splitting_coefficient_α_eV_Å": 0}, "structure": {"cell": {"a": 12.559, "b": 3.728, "c": 16.361, "beta": 125.99}, "sites": [["C", "4e", 0.1244, 0.1847, 0.4595], ["C", "4e", 0.1261, 0.1061, 0.3777], ["C", "4e", 0.2229, 0.0744, 0.1285], ["C", "4e", 0.2337, 0.1494, 0.0453], ["C", "4e", 0.2367, 0.1867, 0.381], ["C", "4e", 0.3442, 0.065, 0.049], ["C", "4e", 0.3458, 0.1504, 0.9666], ["H", "4e", 0.0391, 0.1198, 0.4576], ["H", "4e", 0.0416, -0.0228, 0.3118], ["H", "4e", 0.2405, 0.1257, 0.318], ["H", "4e", 0.4283, 0.568, 0.6138], ["O", "4e", 0.1319, 0.1481, 0.1305], ["N", "4e", 0.4532, 0.0827, 0.9625], ["Cl", "4e", 0.3619, 0.6518, 0.7357]], "relaxed_in": "r²SCAN+rVV10", "starting_structure": "a measured one from the Crystallography Open Database"}, "ground_state": {"method": "r²SCAN+rVV10", "program": "dft", "energy_above_hull_meV_per_atom": 362, "magnetic_order": "none"}, "notes_on_the_results": {"notes": ["Without the coupling, neither edge is a threefold level that lies clear of the other bands, so no split-off energy is given.", "The remaining notes are on the crystal's structure and ground state.", "Its volume ends 8% smaller than in the measured structure from which it began. The calculation leaves out thermal and zero-point expansion."]}, "run_times": {"this_property": ["r²SCAN single point, 2 runs (56 atoms): 10 s (18 k-points) and 32 s (60 k-points) on 16 vCPUs (Intel Xeon).", "r²SCAN single point with band energies, 2 runs (56 atoms, 18 k-points): 32 s (bands at 56 k-points) and 35 s (bands at 29 k-points) on 16 vCPUs (Intel Xeon).", "r²SCAN+SOC single point with band energies (56 atoms, 18 k-points, with a search for the band edges over many further k-points): 33 s on 16 vCPUs (Intel Xeon).", "Together these used 38 vCPU-minutes."]}}